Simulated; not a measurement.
{"formula": "HfTa4Mo5", "space_group": "P4/mmm", "property": "orbital make-up of the electronic states", "method": {"name": "r²SCAN, with Löwdin's projections of the states", "program": "our DFT code", "known_error": "In our tests on 61 crystals, our DFT code and VASP agreed within 0.05 eV on a centre and 1 point on a share nine times in ten, but another choice of orbitals often changes a share by 10 to 60% of itself, and typically moves a centre by 0.1 eV, or by 0.3 for an early metal's d and 0.7 for a metal's p."}, "notes": ["Our DFT code projects the states on free atoms' orbitals, made orthogonal by Löwdin's method, and our own script averages over energy, so counts and shares are approximate.", "A shell's centre is the mean energy of the middle 80% of its filled states, over all its element's atoms, and its marks are the means around their 10% and 90% points. Its count includes its share of the bonds, so a formally empty shell has one too.", "Energies are from the Fermi level, and states are counted down to −17 eV. A shell may have gaps between its marks, so its centre is a mean and needn't be a level. Weight in a distant band can pull a mark far out, and the centre too.", "Densities of states are of both spins, and are converged to about 5%, except beside narrow peaks and in dips. Those at the Fermi level are averaged over about 0.1 eV, so beside a steep edge they take in its tail.", "The rest of the states lies in shells that aren't named, such as most elements' outer s, or in no orbital, as between the atoms. Most metals' empty p shells aren't projected on, so their neighbours' counts and shares take in part of that weight.", "These states are calculated without spin–orbit coupling, which would split Hf 5d and Ta 5d."], "values": {"filled_shells": {"Hf 5d": {"electrons_per_atom": 3.0, "centre_eV": -1.67, "lower_mark_eV": -3.6, "upper_mark_eV": -0.3}, "Ta 5d": {"electrons_per_atom": 3.9, "centre_eV": -2.03, "lower_mark_eV": -3.9, "upper_mark_eV": -0.5}, "Mo 4d": {"electrons_per_atom": 5.3, "centre_eV": -1.87, "lower_mark_eV": -3.8, "upper_mark_eV": -0.4}}, "states_at_the_fermi_level_per_eV_per_atom": 0.88, "mean_states_per_eV_per_atom_in_ranges_from_the_fermi_level": {"−1.5 to 0 eV": 1.34, "−0.3 to 0 eV": 1.14, "0 to 0.3 eV": 0.68, "0 to 1.5 eV": 0.45}, "shares_at_the_fermi_level_percent": {"Mo 4d": 54, "Ta 5d": 22, "Hf 5d": 9, "the rest": 15}, "states_at_the_fermi_level_per_eV_per_atom_of_its_element": {"Hf 5d": 0.81, "Ta 5d": 0.48, "Mo 4d": 0.94}}, "structure": {"cell": {"a": 3.228, "c": 16.241}, "sites": [["Hf", "1a", 0, 0, 0], ["Ta", "2g", 0, 0, 0.2031], ["Ta", "2g", 0, 0, 0.4014], ["Mo", "1d", 0.5, 0.5, 0.5], ["Mo", "2h", 0.5, 0.5, 0.107], ["Mo", "2h", 0.5, 0.5, 0.3026]], "relaxed_in": "r²SCAN", "starting_structure": "a calculated one from the Alexandria database"}, "ground_state": {"method": "r²SCAN", "program": "our DFT code", "energy_above_hull_meV_per_atom": 41, "magnetic_order": "none"}, "notes_on_the_results": {"notes": ["Within 1.5 eV of the Fermi level the density of states, per eV and atom and averaged over about 0.1 eV, is highest (1.69) at −0.60 eV. It stays above half of that from −2.28 to +0.03 eV, which reaches beyond those 1.5 eV. Within 1.5 eV of the Fermi level it is lowest (0.20) at +1.40 eV."]}, "run_times": {"this_property": ["Our DFT code, r²SCAN single point with density of states (10 atoms, 363 k-points, 1,600-point k-mesh for the density of states): 19 s on 16 vCPUs (AMD EPYC)."]}}